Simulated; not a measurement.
{"formula": "GaBr2", "space_group": "Pnna", "property": "large polarons", "method": {"name": "r²SCAN+rVV10, by Fröhlich's model and Feynman's solution of it, from the band masses, the Born charges and the vibrations at Γ, with the response to a field in r²SCAN", "program": "dft", "known_error": "In our tests on six simple semiconductors and halides, the electrons' coupling lay within 20% of the value that follows from measurements in five (listed by Devreese, arXiv:cond-mat/0004497) and was half of it in CuCl (whose measured phonon we took from memory), and holes, edges of d or f bands and compounds of Pb, Bi or Po weren't tested."}, "notes": ["Spin–orbit coupling is left out. Where an edge is made of the levels of Br, other than s levels, it can change that carrier's mass severalfold, and the other values change with the mass.", "Masses are in electron masses, at the polar phonons' energy from each band edge, and α is the Fröhlich coupling. The model leaves out short-range forces, which can trap a carrier whatever its α.", "Here k is in the reciprocal vectors of the cell that is given.", "The remaining notes are on the crystal's structure and ground state.", "The gap of a halide in r²SCAN+rVV10 is typically 25 to 35% too narrow, by our tests."], "caution": "Some of these results are doubtful; see the notes after them.", "values": {"electron_frohlich_coupling": 5.1, "electron_polaron_binding_meV": 73, "electron_polaron_mass_m_e": 2.7, "hole_frohlich_coupling": null, "hole_polaron_binding_meV": null, "hole_polaron_mass_m_e": null, "mean_longitudinal_polar_phonon_meV": 13}, "structure": {"cell": {"a": 7.51, "b": 9.819, "c": 9.962}, "sites": [["Ga", "4c", 0.25, 0, 0.1808], ["Ga", "4d", 0.6422, 0.25, 0.25], ["Br", "8e", 0.0013, 0.0458, 0.3153], ["Br", "8e", 0.1635, 0.6859, 0.4512]], "relaxed_in": "r²SCAN+rVV10", "starting_structure": "a calculated one from the Materials Project"}, "ground_state": {"method": "r²SCAN+rVV10", "program": "dft", "energy_above_hull_meV_per_atom": 21, "magnetic_order": "none"}, "notes_on_the_results": {"notes": ["ε∞ is 4.01 and ε₀ is 17.4, and 1/ε∞ − 1/ε₀, as a mean over directions, is 0.192. The longitudinal polar modes that screen most lie between 8 and 35 meV. One mean stands for them only roughly.", "Electrons, at Γ: the conductivity mass is 0.64, and α uses ⟨√m⟩² = 0.65. Summed over the polar modes, α is 5.10, and with a mean phonon of 13 meV the length √(ħ/2mω) is 21.0 Å. The polaron is bound by 73.5 meV, and its mass is 2.7.", "Holes, at a point near k = (0, 0.33, 0): the conductivity mass is 1.3, and α uses ⟨√m⟩² = 2.4. Summed over the polar modes, α is 9.67, and with a mean phonon of 14 meV the length √(ħ/2mω) is 10.9 Å. The polaron is bound by 173 meV, and its mass is 170. By direction and band, the masses run from about 0.77 to 15 or more, so one mass stands for them only roughly. The polaron's binding and mass are unsure, since so strongly coupled a carrier may well trap itself and hop, which a large polaron's model doesn't describe. None of these numbers for the holes counts as a value, since in r²SCAN+rVV10 another valley at a point near k = (0.41, 0, 0), or a flat stretch of the band, lies within 0.05 eV of their edge, and the model leaves that out.", "The lowest vibration at Γ, at 20 cm⁻¹, is too near zero to tell whether the crystal would distort.", "The remaining notes are on the crystal's structure and ground state.", "The crystal lies 21 meV per atom above another structure of this formula, one from Alexandria in space group C2/m."]}, "run_times": {"this_property": ["r²SCAN+rVV10 finite-difference Γ-point phonons with their ground state (24 atoms, 3×3×3 k-mesh): 2.3 min on 16 vCPUs (AMD EPYC).", "r²SCAN DFPT permittivity and Born charges with their ground state (24 atoms, 3×3×3 k-mesh, further k-points of its own for the field's response): 22 s on 16 vCPUs (AMD EPYC).", "r²SCAN+rVV10 single point with band energies, 5 runs (24 atoms, 3×3×3 k-mesh): from 10 s (bands at 18 k-points) to 33 s (bands at 98 k-points) on 16 vCPUs (AMD EPYC), summing to 92 s.", "Together these used 68 vCPU-minutes."]}}